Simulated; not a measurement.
{"conductor": "Rh (fcc)", "grain_boundary": "asymmetric 38.2° tilt boundary about [111], (0 1 -1)/(-5 8 -3)", "series": ["Asymmetric tilt boundaries about [111] in Rh (fcc)", "The asymmetric 38.2° tilt boundary about [111], (0 1 -1)/(-5 8 -3) in cubic conductors"], "method_of_the_energies": "Plane-wave PAW DFT in our DFT code, at 0 K, without vibrations or spin–orbit coupling. The periodic cell has 162 atoms, and two boundaries about 16 Å apart, which an inversion makes alike. r²SCAN relaxed its atoms (to 0.015 eV/Å, on a coarser mesh, and without the program's test for saddles) and its third vector. The energies are single points on a mesh of 28 k-points in the whole zone, in a single layer along the normal, with a Gaussian smearing of 0.15 eV extrapolated to none, and with the search for lower electronic states on. Those in PBEsol and RPBE are on r²SCAN's structures, scaled evenly to each method's own bulk volume. The plane waves fade out smoothly around 450 eV in r²SCAN, 450 eV in PBEsol and 450 eV in RPBE. The boundary's energy is the excess over the perfect crystal, on the same k-points in the plane, so that much of their error cancels.", "method_of_the_resistance": "Landauer transmission at zero bias between two semi-infinite perfect crystals, from plane-wave PAW DFT in our DFT code, in r²SCAN, PBEsol and LAK (the meta-GGA of Lebeda, Aschebrock and Kümmel), all on one structure. The junction's potential comes from a slab of 236 atoms, with about 15 Å or more of each crystal, k-points that span 38 Å or more, a Gaussian smearing of 0.1 eV and no search for lower electronic states. Each crystal's potential comes from a bulk run of its own. The plane waves fade out smoothly around 450 eV in r²SCAN, 360 eV in PBEsol and 570 eV in LAK. The conductance per area, G, is averaged over the electrons' energies at 300 K, with the atoms at rest, and is summed over 72 inequivalent k-points in r²SCAN, on a fixed mesh of 14×10. With G₁ and G₂ the perfect crystals' ballistic conductances, the specific resistance is 1/G − (1/G₁ + 1/G₂)/2, a formula that takes the arriving electrons' directions to be randomised. 1 fΩ m² is 10⁻¹⁵ Ω m². The junction is one boundary of the periodic cell, cut midway to the next on each side, and not relaxed again. The program's second, refined self-consistent run was left out.", "structure_found_by": "Learned potentials only proposed the structures. 2 independent searches, and one more from their best, made 4,129 trials on the learned NEP89 and PET-MAD-XS, many with annealing, that varied the grains' slide and the boundary's number of atoms. The learned PET-MAD ranked the best. r²SCAN relaxed 5 candidates, and this is the lowest that ended soundly, as the relaxation's mesh ranked them. No larger repeat was tried, and the search kept the boundary to a layer about 10 Å thick.", "tests": "These tests began from our usual meshes, which have a single layer of k-points along the normal. We tested one randomly drawn high-angle boundary in each of nine conductors, in r²SCAN. Grains about 1.7 times as thick changed the energy by at most 3%. Outside MoSi2, they changed the resistance by 4% in Cu and by under 2% in the rest. In six, 18 Å of each crystal in place of 11, and a finer sum over k-points, each changed the resistance by under 1%. MoSi2's changed by 7% with a longer slab and by 2% with a finer sum. Searches twice as long, from other seeds, changed the energy by at most 1.9% for eight boundaries in elemental metals and eight in compounds, but two of their resistances by 5 and 9%. For one boundary each in CoAl, RhAl, IrAl, NiSi and NiSi2, 22 Å of each crystal in place of 15 changed the resistance by at most 0.4%, though a crystal's potential had strayed by up to 0.5 eV. On 15 ordered grain boundaries in 11 conductors, 25 Å of each crystal in the slab changed the resistance by at most 0.5%. As a second code, SIESTA with TBtrans repeated 21 of our smaller general boundaries and faults in PBEsol, on the same structures and by the same formula. Of those, 9 had guests, and all were drawn at random. Our DFT code's whole resistance differed from SIESTA's by a median 0.9%, and by at most 19%.", "lab_check": "This method missed its lab check. As a share of what measured polycrystals show for each boundary crossed, which is itself uncertain by up to twofold, the median resistance of three to five clean general boundaries was about 110% in Al, 30% in Cu and 30% in Ni. Against less certain measurements it was about 110% in Ag, 50% in Au and 90% in Mo. In Zn the search gave too few boundaries to compare. Earlier studies by this method missed too, as real boundaries in bulk metals resisted more than the calculated ones. These energies haven't been compared with measurements.", "geometry": {"chosen": "As one of a series of tilts about [111], with unlike planes on the two sides.", "lower grain": {"plane": "(0 1 -1)", "along_x": "[-1 -1 -1]"}, "upper grain": {"plane": "(-5 8 -3)", "along_x": "[-1 -1 -1]"}, "disorientation_deg": 38.2, "that_smallest_equivalent_rotation's_axis_from_the_boundary's_normal_deg": 90, "sigma": 7, "largest_strain_of_either_grain_in_the_plane_percent": 0.0, "r²SCAN_lattice_constants_A": [3.801, 3.801, 3.801]}, "doubts": ["Some of these results are doubtful; see the notes after them."], "energy_J_m2": {"r²SCAN": 1.56, "PBEsol": 1.76, "RPBE": 1.42}, "resistance": {"r²SCAN": {"specific_resistance_fOhm_m2": 0.494, "conductance_per_fOhm_m2": 1.081, "perfect_crystal's_ballistic_conductance_per_fOhm_m2": {"lower grain": 2.33, "upper grain": 2.31}, "percent_of_channels_reflected": {"lower grain": 53.6, "upper grain": 53.2}, "percent_that_must_reflect_for_want_of_a_channel_at_the_same_wavevector_of_this_cell": {"lower grain": 5.0, "upper grain": 4.0}, "change_in_the_resistance_on_every_other_k_point_percent": 0.7}, "PBEsol": {"specific_resistance_fOhm_m2": 0.502, "conductance_per_fOhm_m2": 1.069, "perfect_crystal's_ballistic_conductance_per_fOhm_m2": {"lower grain": 2.31, "upper grain": 2.29}, "percent_of_channels_reflected": {"lower grain": 53.8, "upper grain": 53.4}, "percent_that_must_reflect_for_want_of_a_channel_at_the_same_wavevector_of_this_cell": {"lower grain": 5.0, "upper grain": 4.0}, "change_in_the_resistance_on_every_other_k_point_percent": 1.2}, "LAK": {"specific_resistance_fOhm_m2": 0.482, "conductance_per_fOhm_m2": 1.099, "perfect_crystal's_ballistic_conductance_per_fOhm_m2": {"lower grain": 2.34, "upper grain": 2.33}, "percent_of_channels_reflected": {"lower grain": 53.1, "upper grain": 52.8}, "percent_that_must_reflect_for_want_of_a_channel_at_the_same_wavevector_of_this_cell": {"lower grain": 5.0, "upper grain": 4.0}, "change_in_the_resistance_on_every_other_k_point_percent": -0.4}}, "its_range_across_methods_as_percent_of_their_mean": 4.1, "resistivity_that_one_such_boundary_across_a_line_every_10_nm_would_add_uOhm_cm": {"r²SCAN": 4.94, "PBEsol": 5.02, "LAK": 4.82}, "resistance_over_that_of_a_wall_that_scatters_every_electron_at_random": {"r²SCAN": 1.1, "PBEsol": 1.2, "LAK": 1.1}, "copper_by_the_same_methods": {"of": "the same boundary", "specific_resistance_fOhm_m2": {"r²SCAN": 0.186, "PBEsol": 0.186, "LAK": 0.191}, "this_one's_over_that": {"r²SCAN": 2.7, "PBEsol": 2.7, "LAK": 2.5}}, "another_form_of_this_boundary": {"about": "In r²SCAN, the next form, as the relaxation's mesh ranked them.", "energy_J_m2": 1.61, "specific_resistance_fOhm_m2": 0.454}, "the_boundary": {"about": "In r²SCAN, against the perfect crystal with as many atoms. An atom is disturbed if its dozen or so nearest neighbours lie, as a root mean square, over 0.27 Å from their places on either side.", "repeat's_area_A2": 71.5, "excess_volume_A3_per_A2": 0.31, "disturbed_atoms_per_nm2": 42.0, "thickness_of_their_layer_A": 7.6, "change_in_pairs_within_3.24_A_per_nm2": {"Rh–Rh": -29.4}, "shortest_distances_A": {"Rh–Rh": {"here": 2.48, "in_the_bulk": 2.69}}, "roomiest_hole's_distance_to_its_atoms_A": {"here": 2.15, "in_the_bulk": 1.9}}, "structure": {"repeat_in_the_plane_A": [[6.5829, 0.0, 0.0], [-2.1943, 10.8612, 0.0]], "lower_crystal": {"fills_the_heights_below_A": 0.0, "vectors_A": [[-2.1943, 1.5516, 0.0], [-2.1943, -3.1032, 0.0], [2.1943, 0.7758, 1.3437]], "atoms_A": [["Rh", 4.389, 7.37, -0.672]]}, "atoms_between_A": [["Rh", 2.197, 1.941, 0.661], ["Rh", -0.001, 3.497, 0.66], ["Rh", 4.39, 9.697, 0.665], ["Rh", 4.389, 5.04, 0.672], ["Rh", 2.194, 6.589, 0.674], ["Rh", -0.002, 8.143, 0.681], ["Rh", 4.391, 0.385, 0.686], ["Rh", 0.0, 10.475, 1.997], ["Rh", 4.394, 2.72, 2.001], ["Rh", 2.194, 4.266, 2.015], ["Rh", 0.004, 1.168, 2.016], ["Rh", 4.384, 7.364, 2.018], ["Rh", 2.189, 8.918, 2.02], ["Rh", 0.001, 5.823, 2.028], ["Rh", 4.383, 9.701, 3.335], ["Rh", -0.002, 3.501, 3.336], ["Rh", 2.198, 1.951, 3.343], ["Rh", 2.193, 6.594, 3.361], ["Rh", -0.005, 8.144, 3.366], ["Rh", 4.389, 0.381, 3.369], ["Rh", 4.382, 5.039, 3.37], ["Rh", 0.016, 10.47, 4.668], ["Rh", -0.009, 1.173, 4.691], ["Rh", 4.381, 2.715, 4.695], ["Rh", 4.383, 7.363, 4.702], ["Rh", 2.188, 4.263, 4.706], ["Rh", -0.004, 5.839, 4.712], ["Rh", 2.185, 8.9, 4.726], ["Rh", 4.415, 9.698, 5.939], ["Rh", -0.006, 3.485, 6.018], ["Rh", 2.194, 1.926, 6.037], ["Rh", 4.38, 5.056, 6.059], ["Rh", 2.163, 6.597, 6.07], ["Rh", 4.375, 0.35, 6.08], ["Rh", 0.034, 8.168, 6.143], ["Rh", -0.068, 10.497, 7.237], ["Rh", 4.225, 7.532, 7.336], ["Rh", 4.399, 2.657, 7.344], ["Rh", 0.027, 5.839, 7.397], ["Rh", 2.165, 4.205, 7.4], ["Rh", 0.076, 1.24, 7.471], ["Rh", 3.358, 9.934, 8.176], ["Rh", -0.061, 3.502, 8.595], ["Rh", 1.164, 8.727, 8.619], ["Rh", 2.238, 6.408, 8.724], ["Rh", 4.468, 5.175, 8.743], ["Rh", 3.545, 0.645, 9.032], ["Rh", -0.905, 7.319, 9.375], ["Rh", 3.33, 3.122, 9.572], ["Rh", -1.01, 9.912, 9.61], ["Rh", 1.2, 1.689, 9.945], ["Rh", 3.423, 8.379, 10.202], ["Rh", 1.324, 4.534, 10.407], ["Rh", 5.625, 0.259, 10.551], ["Rh", 1.194, 7.075, 10.887], ["Rh", 5.581, 2.929, 10.966], ["Rh", 1.213, 9.714, 11.158], ["Rh", -1.026, 5.57, 11.253], ["Rh", 3.406, 1.487, 11.551], ["Rh", -0.99, 8.26, 11.764], ["Rh", 3.433, 4.181, 11.939], ["Rh", 1.215, 0.075, 12.11], ["Rh", 3.415, 6.796, 12.335], ["Rh", 1.216, 2.729, 12.479], ["Rh", 3.415, 9.469, 12.682], ["Rh", 1.225, 5.376, 12.906], ["Rh", 5.608, 1.278, 13.068], ["Rh", 1.219, 8.057, 13.301], ["Rh", 5.616, 3.942, 13.438], ["Rh", 1.221, 10.697, 13.658], ["Rh", -0.972, 6.592, 13.84], ["Rh", 3.425, 2.499, 14.04], ["Rh", -0.971, 9.271, 14.24], ["Rh", 3.417, 5.157, 14.449], ["Rh", 1.218, 1.063, 14.601], ["Rh", 3.418, 7.825, 14.797], ["Rh", 1.225, 3.71, 14.989], ["Rh", 3.414, 10.485, 15.172], ["Rh", 1.223, 6.381, 15.39], ["Rh", 5.617, 2.267, 15.586], ["Rh", 1.221, 9.047, 15.791]], "upper_crystal": {"fills_the_heights_above_A": 15.861, "vectors_A": [[6.5829, 0.0, 0.0], [-2.1943, 10.8612, 0.0], [-2.1943, -4.1007, 0.192]], "atoms_A": [["Rh", 1.223, 9.038, 15.765]]}}, "notes_on_the_results": {"doubts": ["In r²SCAN another form, within 0.05 J/m² of this one, resists 8% less."]}, "run_times": ["r²SCAN relaxation of the bulk, in our DFT code (1 atoms): 8 s on 16 vCPUs (AMD EPYC).", "search for the boundary's low forms, on the learned potentials NEP89, PET-MAD-XS and PET-MAD, 3 runs: 1,851 to 1,876 s each on 32 vCPUs (AMD EPYC, Intel Xeon).", "r²SCAN relaxation of a form of the boundary, in our DFT code, 5 runs (162 to 163 atoms): 175 to 419 s each on 16 vCPUs (AMD EPYC, AMD EPYC 9755, Intel Xeon).", "r²SCAN single points of the grains' perfect crystals, in our DFT code, 2 runs (1 atoms): 4 to 33 s each on 16 vCPUs (AMD EPYC 9R45, Intel Xeon).", "r²SCAN single point of the bicrystal, in our DFT code, 2 runs (162 atoms): 76 to 79 s each on one H100.", "PBEsol relaxation of the bulk, in our DFT code (1 atoms): 6 s on 16 vCPUs (AMD EPYC).", "PBEsol single point of the bicrystal, in our DFT code (162 atoms): 49 s on one H100.", "PBEsol single points of the grains' perfect crystals, in our DFT code (1 atoms): 31 s on 16 vCPUs (Intel Xeon 6975P-C).", "RPBE relaxation of the bulk, in our DFT code (1 atoms): 6 s on 16 vCPUs (AMD EPYC).", "RPBE single point of the bicrystal, in our DFT code (162 atoms): 41 s on one H100.", "RPBE single points of the grains' perfect crystals, in our DFT code (1 atoms): 20 s on 16 vCPUs (AMD EPYC).", "r²SCAN transmission in our DFT code, 2 runs (236 atoms): 1,666 to 2,029 s each on 32 vCPUs (AMD EPYC).", "PBEsol transmission in our DFT code (236 atoms): 2,809 s on 32 vCPUs (Intel Xeon).", "LAK transmission in our DFT code (236 atoms): 3,151 s on 32 vCPUs (AMD EPYC)."]}